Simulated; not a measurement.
{"formula": "Fr2SrV4O12", "space_group": "P4/mmm", "property": "relaxed structure and formation energy", "method": {"name": "r²SCAN+U (U = 1 eV on V)", "program": "dft", "known_error": "On oxides and halides with a U in our tests, it missed measured formation enthalpies by 0.03 eV per atom and volumes by 1% on average."}, "notes": ["DFT took every step of the relaxation. No distortion of lower symmetry was looked for, except any that an order of spins or orbitals brings, so the crystal may be unstable against one.", "The values with spin–orbit coupling rest on a further run, with no atom moved. All the others leave it out.", "The hull is built from a list of measured and predicted phases of these elements, in the same method. Most of those were relaxed by a learned potential and then loosely by DFT, which in a few left the potential's cell as it was.", "The energies of the metals with a U, and of O₂, F₂ and Cl₂, each have a shift that is fitted to measured formation enthalpies.", "A label such as O1 counts that element's sites, in the structure's order.", "Our list of phases has no other structure of this formula, so none was compared.", "Nearly all the compounds of Fr from which the hull is built are copies of like elements' compounds, so a missing competing phase is likelier than usual.", "Francium has no stable isotope, so this crystal is radioactive.", "In our tests on oxides, the gap in r²SCAN with a U missed measured ones by 0.5 eV on average, and was about as often too wide as too narrow."], "structure": {"cell": {"a": 7.944, "c": 5.668}, "sites": [["Fr", "2e", 0, 0.5, 0.5], ["Sr", "1b", 0, 0, 0.5], ["V", "4j", 0.2773, 0.2773, 0], ["O", "4n", 0.2381, 0.5, 0], ["O", "8r", 0.1939, 0.1939, 0.2379]], "relaxed_in": "r²SCAN+U (U = 1 eV on V)", "before_relaxation": {"source": "a guess, made by putting other elements into another crystal's structure, with its cell estimated from like compounds, by learned potentials and a fit to DFT's volumes", "space_group": "P4/mmm", "cell": {"a": 8.003, "c": 5.667}, "sites": [["Fr", "2e", 0, 0.5, 0.5], ["Sr", "1b", 0, 0, 0.5], ["V", "4j", 0.2771, 0.2771, 0], ["O", "4n", 0.2367, 0.5, 0], ["O", "8r", 0.1933, 0.1933, 0.2421]]}}, "values": {"formation_energy_eV_per_atom": -2.555, "energy_above_hull_meV_per_atom": 0, "band_gap_eV": 3.08, "gap_is_direct": true, "least_direct_gap_eV": 3.08, "density_g_per_cm3": 4.31, "volume_Å3_per_atom": 18.83, "magnetic_order": "none", "formation_energy_with_spin_orbit_eV_per_atom": -2.555, "band_gap_with_spin_orbit_eV": 3.08, "least_direct_gap_with_spin_orbit_eV": 3.08, "dimensions_of_bonding": 3, "is_polar": false, "nearest_neighbours_Å": {"V–O": 1.64, "Sr–O": 2.64, "Fr–O": 3.24}, "neighbours": {"Fr": "12 O (8 at 3.24 and 4 at 3.41 Å)", "Sr": "8 O at 2.64 Å [SrO₈ cube]", "V": "4 O (2 at 1.64 and 2 at 1.80 Å) [VO₄ tetrahedron]", "O1": "2 V at 1.80 Å (160° apart) and 2 Fr at 3.41 Å", "O2": "1 V at 1.64 Å, 1 Sr at 2.64 Å and 2 Fr at 3.24 Å"}, "shortest_distances_of_other_pairs_Å": {"V–V": 3.54, "Fr–Sr": 3.97}, "lowest_mixture_of_other_formulas": [{"formula": "Fr3V5O14", "space_group": "P31m", "share_of_atoms": 0.579, "formation_energy_eV_per_atom": -2.394, "structure_is_by_analogy": true}, {"formula": "Sr2V2O7", "space_group": "P-1", "share_of_atoms": 0.289, "formation_energy_eV_per_atom": -2.94, "structure_is_from": "the Materials Project"}, {"formula": "FrVO3", "space_group": "Pbcm", "share_of_atoms": 0.132, "formation_energy_eV_per_atom": -2.404, "structure_is_by_analogy": true}], "energy_above_that_mixture_meV_per_atom": -2}, "notes_on_the_results": {"notes": ["Through its 8 O, Sr shares corners with 8 V. Through its 4 O, V shares corners with 2 Sr and 2 V (V–O–V 160°). That count leaves out Fr.", "The formation energy is relative to bcc Fr (a calculated form, as the solid has never been made), fcc Sr (ferromagnetic in r²SCAN, unlike the real metal; the moments lower that metal by about 8 meV per Sr atom), V's fitted energy and O₂'s fitted energy.", "The relaxed crystal is itself among the listed phases, one built by analogy with a form of Cs₂SrV₄O₁₂.", "No moments survive from a start with parallel spins.", "Occupations of the d shells' natural orbitals, out of 1 for each spin, with U = 1 eV on V: V, 0.38, 0.35, 0.32, 0.31, 0.27 in both spins.", "The band gap is direct, at M."]}, "run_times": {"relaxation_and_ground_state": ["r²SCAN+U single point, 3 runs (19 atoms): from 14 s (16 k-points) to 55 s (24 k-points, spin-polarised) on 4 vCPUs, summing to 90 s.", "r²SCAN+U relaxation (19 atoms, 24 k-points, 6 steps): 88 s on 4 vCPUs (Intel Xeon).", "r²SCAN+U single point with band energies (19 atoms, 175 k-points, bands at 39 k-points): 52 s on 16 vCPUs (Intel Xeon).", "r²SCAN+U single point with band energies (19 atoms, 175 k-points, bands at 3 k-points): 34 s on 4 vCPUs (Intel Xeon).", "r²SCAN+U+SOC single point with band energies (19 atoms, 16 k-points, bands at 10 k-points): 33 s on 16 vCPUs (AMD EPYC).", "Together these used 37 vCPU-minutes."]}}